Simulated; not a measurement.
{"formula": "BaAg2SiTeS3", "space_group": "P1", "property": "Bader charges", "method": {"name": "r²SCAN+rVV10, with Bader's analysis of the density", "program": "our DFT code", "known_error": "In our tests on over 100 crystals, our DFT code's and VASP's mean charges of an element differed by 0.01 e in the median, and by about 0.3 e at most, in perchlorates, where our DFT code's match a calculation with all the electrons."}, "notes": ["Sites are numbered by element in the order of the structure's list, and are given only where an element's atoms differ by 0.05 e or more.", "A Bader charge is not an oxidation state: in a salt it's usually smaller, and in an alloy it also counts how the atoms share the space.", "Our own script averages the atoms' charges, and gives any maximum of the density on a bond between two like atoms of a non-metal or metalloid to those atoms.", "The values leave out spin–orbit coupling.", "The remaining notes are on the crystal's structure and ground state.", "r²SCAN+rVV10 puts Cu's and Ag's filled d levels too high, so such a compound's gap is typically 0.6 to 1.1 eV too narrow, and can close."], "values": {"mean_charges_e": {"Ag": 0.31, "Ba": 1.5, "Si": 2.34, "Te": -0.69, "S": -1.26}, "charges_of_unlike_sites_e": {"Ag1": 0.35, "Ag2": 0.27}, "mean_basin_volumes_Å3": {"Ag": 21.4, "Ba": 26.8, "Si": 7.5, "Te": 36.5, "S": 28.2}}, "structure": {"cell": {"a": 6.294, "b": 6.235, "c": 6.423, "alpha": 113.77, "beta": 112.93, "gamma": 98.47}, "sites": [["Ag", "1a", 0, 0, 0], ["Ag", "1a", 0.3609, 0.412, 0.0273], ["Ba", "1a", 0.6684, 0.2293, 0.5487], ["Si", "1a", 0.117, 0.6631, 0.4705], ["Te", "1a", 0.4924, 0.0067, 0.8946], ["S", "1a", 0.1164, 0.6664, 0.1397], ["S", "1a", 0.1537, 0.3329, 0.4772], ["S", "1a", 0.8033, 0.7265, 0.4958]], "relaxed_in": "r²SCAN+rVV10", "starting_structure": "a calculated one from the Open Quantum Materials Database"}, "ground_state": {"method": "r²SCAN+rVV10", "program": "our DFT code", "energy_above_hull_meV_per_atom": 85, "magnetic_order": "none"}, "run_times": {"this_property": ["Our DFT code, r²SCAN+rVV10 single point with Bader charges (8 atoms, 6×6×6 k-mesh): 18 s on 16 vCPUs (AMD EPYC)."]}}